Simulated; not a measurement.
{"formula": "ScAuSi", "space_group": "P2_1/m", "property": "Bader charges", "method": {"name": "r²SCAN, with Bader's analysis of the density", "program": "our DFT code", "known_error": "In our tests on over 100 crystals, our DFT code's and VASP's mean charges of an element differed by 0.01 e in the median, and by about 0.3 e at most, in perchlorates, where our DFT code's match a calculation with all the electrons."}, "notes": ["Sites are numbered by element in the order of the structure's list, and are given only where an element's atoms differ by 0.05 e or more.", "A Bader charge is not an oxidation state: in a salt it's usually smaller, and in an alloy it also counts how the atoms share the space.", "Our own script averages the atoms' charges, and gives any maximum of the density on a bond between two like atoms of a non-metal or metalloid to those atoms.", "Electrons between the atoms, as in an electride, count as an atom's unless the density has a maximum there.", "The values leave out spin–orbit coupling."], "values": {"mean_charges_e": {"Sc": 1.58, "Au": -1.15, "Si": -0.43}, "charges_of_unlike_sites_e": {"Au1": -1.0, "Au2": -1.24, "Au3": -1.23, "Si1": -0.37, "Si2": -0.46, "Si3": -0.46}, "mean_basin_volumes_Å3": {"Sc": 11.1, "Au": 22.7, "Si": 18.1}}, "structure": {"cell": {"a": 6.729, "b": 4.035, "c": 11.495, "beta": 90.5}, "sites": [["Sc", "2e", 0.0186, 0.25, 0.2074], ["Sc", "2e", 0.5237, 0.25, 0.1211], ["Sc", "2e", 0.6558, 0.25, 0.4193], ["Au", "2e", 0.0122, 0.25, 0.5934], ["Au", "2e", 0.1578, 0.25, 0.9568], ["Au", "2e", 0.6339, 0.25, 0.7085], ["Si", "2e", 0.2506, 0.25, 0.4146], ["Si", "2e", 0.2699, 0.25, 0.7503], ["Si", "2e", 0.7579, 0.25, 0.9179]], "relaxed_in": "r²SCAN", "starting_structure": "a calculated one from the Open Quantum Materials Database"}, "ground_state": {"method": "r²SCAN", "program": "our DFT code", "energy_above_hull_meV_per_atom": 12, "magnetic_order": "none"}, "notes_on_the_results": {"notes": ["The remaining notes are on the crystal's structure and ground state.", "The crystal lies 12 meV per atom above another structure of this formula, a measured one (COD 1510292) in space group P-6m2."]}, "run_times": {"this_property": ["Our DFT code, r²SCAN single point with Bader charges (18 atoms, 288 k-points): 27 s on 16 vCPUs (Intel Xeon)."]}}